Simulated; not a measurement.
{"formula": "Zr4InSbN2", "space_group": "P-6m2", "property": "electric field gradients and quadrupole couplings", "method": {"name": "r²SCAN", "program": "dft", "known_error": "In our tests on 74 crystals, 83 quadrupole couplings of various elements lay typically 10% from the measured ones, and within 25% four times in five, though small ones can be far off."}, "notes": ["The gradients are for atoms at rest. Vzz is the tensor's principal value of largest size. A coupling is the size of eQVzz/h, for the isotope's tabulated quadrupole moment Q (Stone, IAEA, INDC(NDS)-0833, 2021). A site's number counts its element's sites in the structure's order.", "Spin–orbit coupling is left out, which can move the gradients at and beside In and Sb. In our tests it moved some heavy elements' by next to nothing, and Bi's in Bi₂Se₃ by over half.", "At Zr1, Zr2, In and N, a coarser mesh of k-points may change the gradient by up to a quarter, or by 0.04 × 10²¹ V/m² where it is small."], "values": {"sites": {"Zr1": {"Vzz_1e21_V_per_m2": 1.89, "asymmetry": 0.0, "isotope": "91Zr", "quadrupole_coupling_size_MHz": 8.02, "highest_NQR_line_MHz": 2.41}, "Zr2": {"Vzz_1e21_V_per_m2": 3.61, "asymmetry": 0.0, "isotope": "91Zr", "quadrupole_coupling_size_MHz": 15.3, "highest_NQR_line_MHz": 4.6}, "In": {"Vzz_1e21_V_per_m2": -25.5, "asymmetry": 0.0, "isotope": "115In", "quadrupole_coupling_size_MHz": 476, "highest_NQR_line_MHz": 79.4}, "Sb": {"Vzz_1e21_V_per_m2": -11.4, "asymmetry": 0.0, "Vzz_axis": "along c", "isotope": "121Sb", "quadrupole_coupling_size_MHz": 150, "highest_NQR_line_MHz": 44.9}, "N": {"Vzz_1e21_V_per_m2": -0.29, "asymmetry": 0.0, "isotope": "14N", "quadrupole_coupling_size_MHz": 0.143, "highest_NQR_line_MHz": 0.107}}}, "structure": {"cell": {"a": 3.388, "c": 14.093}, "sites": [["Zr", "2g", 0, 0, 0.3434], ["Zr", "2h", "1/3", "2/3", 0.1739], ["In", "1a", 0, 0, 0], ["Sb", "1d", "1/3", "2/3", 0.5], ["N", "2i", "2/3", "1/3", 0.2561]], "relaxed_in": "r²SCAN", "starting_structure": "a calculated one from the Open Quantum Materials Database"}, "ground_state": {"method": "r²SCAN", "program": "dft", "energy_above_hull_meV_per_atom": 101, "magnetic_order": "none"}, "notes_on_the_results": {"notes": ["By Löwdin's projections, Sb's p orbital along the axis of Vzz holds 1.30 electrons, and the two across it 1.16 each on average. These counts move charge from anions to cations, so they compare only between sites with like neighbours, and to about 0.03 electron. In our tests an imbalance of under 0.2 electron followed the gradient poorly."]}, "run_times": {"this_property": ["r²SCAN single point with electric field gradients (8 atoms, 3,456 k-points): 14 s on 16 vCPUs (AMD EPYC).", "r²SCAN single point with electric field gradients (8 atoms, 1,805 k-points): 56 s on 4 vCPUs (Intel Xeon).", "r²SCAN single point (8 atoms, 900 k-points): 37 s on 4 vCPUs (Intel Xeon).", "Together these used 9.9 vCPU-minutes."]}}